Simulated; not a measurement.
{"formula": "Ba2SnTe2Se2", "space_group": "P2_1/m", "property": "surface energy and band edges", "of": {"face": "(1 0 -1)", "termination": "Ba, with Te at 0.17 Å beneath it as cut"}, "method": {"name": "r²SCAN+rVV10 on a slab, with HSE06 for the band edges that are marked so", "program": "dft", "known_error": "In our tests on ten faces, ionisation energies were on average 0.4 eV off in HSE06 and 0.8 in r²SCAN, and up to 1.1 and 1.7 too low (MgO), and seven faces' affinities 0.3 and 0.4 eV off on average, and up to 0.9 and 1.2; the surface energy is untested."}, "notes": ["The cut breaks 5.4 Ba–Se (3.38 Å) and 2.7 Ba–Te (3.59 Å) bonds per nm², for the two new faces together.", "The slab is bare and stoichiometric. A learned potential (PET-OMat) chose its cut and starting positions, from which r²SCAN+rVV10 relaxed it, with its middle held. A reconstruction may have been missed.", "The remaining notes are on the crystal's structure and ground state.", "Without spin–orbit coupling, a narrow gap in r²SCAN+rVV10 of a compound of Sb, Te, Hg or Tl can be too wide as well as too narrow.", "With spin–orbit coupling a gap in r²SCAN+rVV10 is usually too narrow, so it needn't be nearer the real one than the gap without."], "structure": {"cell": {"a": 7.681, "b": 7.309, "c": 9.209, "beta": 107.44}, "sites": [["Ba", "2e", 0.2125, 0.25, 0.0498], ["Ba", "2e", 0.226, 0.25, 0.5604], ["Sn", "2e", 0.7702, 0.25, 0.6898], ["Te", "2e", 0.5894, 0.25, 0.3868], ["Te", "2e", 0.6021, 0.25, 0.9112], ["Se", "4f", 0.0012, 0.0105, 0.2528]], "relaxed_in": "r²SCAN+rVV10", "starting_structure": "a guess, made by putting other elements into another crystal's structure, and relaxing or resizing it with learned potentials", "slab": {"atoms": 42, "thickness_A": 20.1, "surface_cell": {"a": 7.31, "b": 10.07, "gamma": 90.0}}}, "values": {"surface_energy_J_per_m2": 0.31, "ionisation_energy_eV": 4.26, "electron_affinity_eV": 3.22, "ionisation_energy_hse06_eV": 4.45, "electron_affinity_hse06_eV": 3.02, "gap_at_face_eV": 1.03, "tensile_surface_stress_averaged_over_directions_N_per_m": 0.1, "outer_atoms_move_out_from_slab_middle_A": {"Ba": -0.25}}, "ground_state": {"method": "r²SCAN+rVV10", "program": "dft", "energy_above_hull_meV_per_atom": 0, "magnetic_order": "none"}, "notes_on_the_results": {"notes": ["The values leave out spin–orbit coupling, which takes the crystal's gap from 1.03 to 0.93 eV, and can move both band edges."]}, "run_times": {"this_property": ["The learned potential PET-OMat, first guess at the structure, which DFT may not use (14 atoms): 9 s on 4 vCPUs (AMD EPYC).", "The learned potential PET-OMat, screening and relaxations of candidate slabs, 3 runs (at most 128 atoms): from 48 s (1 face) to 4.0 min (14 faces) on 16 vCPUs, summing to 5.7 min.", "r²SCAN+rVV10 relaxation in a fixed cell, 6 runs (cell with vacuum): from 22 s (28 atoms, 6 k-points, 5 steps) to 39 s (42 atoms, 9 k-points, 4 steps) on 16 vCPUs, summing to 3.2 min.", "r²SCAN+rVV10 single point, 7 runs (cell with vacuum): from 9 s (28 atoms, 9 k-points) to 23 s (42 atoms, 9 k-points) on 16 vCPUs, summing to 2.0 min.", "r²SCAN+rVV10 single point, 5 runs: from 14 s (14 atoms, 3×3×3 k-mesh) to 31 s (28 atoms, 4 k-points, cell with vacuum) on 4 vCPUs, summing to 2.0 min.", "r²SCAN+rVV10 single point with band energies, 3 runs (42 atoms, cell with vacuum): from 51 s (9 k-points, bands at 17 k-points) to 61 s (6 k-points, bands at 14 k-points) on 16 vCPUs (AMD EPYC), summing to 2.8 min.", "r²SCAN+rVV10 single point with band energies, 2 runs (14 atoms, bands at 1 k-point): 15 s (18 k-points) and 26 s (36 k-points) on 4 vCPUs (Intel Xeon).", "HSE06 single point with band energies (14 atoms, 36 k-points, bands at 1 k-point): 18 s on 32 vCPUs (AMD EPYC).", "HSE06 single point, 3 runs (28 atoms, 4 k-points, cell with vacuum): 42 to 65 s each on 16 vCPUs (AMD EPYC), summing to 2.6 min.", "Together these used 4.7 vCPU-hours.", "These runs were for 3 cuts of its faces together."]}}